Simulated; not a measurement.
{"formula": "CaMg2Zn6", "space_group": "P6/mmm", "property": "Bader charges", "method": {"name": "r²SCAN, with Bader's analysis of the density", "program": "our DFT code", "known_error": "In our tests on over 100 crystals, our DFT code's and VASP's mean charges of an element differed by 0.01 e in the median, and by about 0.3 e at most, in perchlorates, where our DFT code's match a calculation with all the electrons."}, "notes": ["A Bader charge is not an oxidation state: in a salt it's usually smaller, and in an alloy it also counts how the atoms share the space.", "Our own script averages the atoms' charges, and gives any maximum of the density on a bond between two like atoms of a non-metal or metalloid to those atoms.", "Electrons between the atoms, as in an electride, count as an atom's unless the density has a maximum there."], "values": {"mean_charges_e": {"Ca": 1.3, "Mg": 1.55, "Zn": -0.74}, "mean_basin_volumes_Å3": {"Ca": 13.1, "Mg": 6.9, "Zn": 22.7}}, "structure": {"cell": {"a": 7.633, "c": 3.232}, "sites": [["Ca", "1a", 0, 0, 0], ["Mg", "2c", "1/3", "2/3", 0], ["Zn", "6k", 0.3384, 0, 0.5]], "relaxed_in": "r²SCAN", "starting_structure": "a calculated one from the Alexandria database"}, "ground_state": {"method": "r²SCAN", "program": "our DFT code", "energy_above_hull_meV_per_atom": 102, "magnetic_order": "none"}, "run_times": {"this_property": ["Our DFT code, r²SCAN single point with Bader charges (9 atoms, 735 k-points): 21 s on 4 vCPUs (Intel Xeon)."]}}